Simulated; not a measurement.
{"material": "YRh₅ on ZnO(0001)", "family": "contacts to zinc oxide and gallium oxide", "design": {"semiconductor": "ZnO", "face": "(0001)", "contact": "YRh5"}, "name": "YRh₅ on ZnO(0001)", "semiconductor": "ZnO", "semiconductor_face": "(0001)", "contact": "YRh5", "contact_structure": "relaxed from COD 1523668", "contact_space_group": "P6/mmm", "spin": "none, so any magnetic order is left out", "terminating_element": null, "segregated_element": null, "method": "Periodic cells of alternating semiconductor and contact, each with two interfaces and its own orientation of the contact, which takes the strain. The learned potential PET-MAD chose each cell's endings and arrangement. Our DFT code then relaxed all but the semiconductor's middle in r²SCAN (PAW, 480 eV). A barrier joins r²SCAN's Fermi level to the bulk's HSE06 band edges through the electrostatic potential in that middle, with spin–orbit coupling in the valence edge. It is the named face's, and the interface energy is the mean of that face's and the opposite one's. The interface energy is against the bulk semiconductor and the strained contact, whose strain energy is the learned potential's, at the chemical potentials given, which are in the middle of any range that is left free, and against the pure element for any added atoms. That with no reservoir has each cell at the potentials that favour it least, of those that the two crystals allow. A relaxation has settled once its forces are under 0.12 eV/Å and the next step promises under 0.03 eV, or once they are under 0.35 eV/Å and two steps have gained under 0.03 eV.", "check_against_measurements": {"summary": "This method failed its comparison with measurements on such contacts. Against published electron barriers of 28 contacts on ZnO and β-Ga₂O₃, it was 0.57 eV off (root mean square), and 0.28 eV too low on average. The difference between two contacts was 0.75 eV off, which is worse than the 0.25 eV of predicting none, as it makes barriers vary with the metal far more than measured ones do. Compounds and interface energies are unchecked. That comparison came before the search was made to favour stoichiometric faces, and a rerun of most of its cases was still worse than predicting none. The calculated gaps of ZnO and β-Ga₂O₃ are only 2.50 and 4.19 eV, against a measured 3.35 (as quoted in Allen's thesis, University of Canterbury, 2008) and 4.88 (as quoted by Mock et al., Physical Review B 96, 245205, 2017), so hole barriers are probably too low. So these values are this method's, and aren't known to be a real contact's.", "properties": {}}, "notes": ["on this polar face the barrier is rough, as the potential's slope in the semiconductor's middle is followed in a straight line to the face", "every interface is clean and at 0 K; the search lets the outer 3 to 4 Å of each crystal mix, which for a reactive metal can take up most or all of the contact, as that may be only 11 Å thick", "the search is short and can miss the lowest arrangement, and the barriers have no image lowering or band bending", "the k-mesh is shifted to leave out the zone's centre, so states at a band's very edge aren't sampled; a negative barrier means that the Fermi level lies in the band, and its size is rough", "VASP supplied the band edges' small steps from the k-mesh to the true extrema, and the spin–orbit shift", "in choosing the cells, any more or less O than a stoichiometric face has was priced at whichever end of the semiconductor's range of chemical potentials favours it least", "the search could add or remove outer atoms, so the element that meets the contact needn't be the one that usually ends this face"], "caution": "Some of these results are doubtful; see the notes after them.", "electron_barrier_eV": -0.56, "hole_barrier_eV": 3.06, "hse06_band_gap_eV": 2.5, "interface_energy_J_per_m2": -0.13, "interface_energy_with_no_reservoir_J_per_m2": 0.59, "values_are": "means over the cells", "cells_without_a_result": 0, "barrier_standard_error_eV": 0.27, "barrier_standard_error_is": "from the 0.27 eV by which such a contact's cells usually scatter", "chemical_potentials_against_the_elements_eV": {"Zn": -1.64, "O": -1.64, "Y": -0.98, "Rh": -0.2}, "cells": [{"contact_face": "(0001)", "contact_strains_percent": [-4.6, -4.6], "area_angstrom2": 63.6, "formula": "O63Rh49Y14Zn62", "electron_barrier_eV": -0.56, "hole_barrier_eV": 3.06, "interface_energy_J_per_m2": -0.13, "rough_electron_barrier_at_the_opposite_face_eV": 0.43, "k_mesh": [4, 4, 1], "largest_force_eV_per_angstrom": 0.113, "relaxation_settled": true, "thickest_mixed_layer_angstrom": 3.1, "contact_atoms": 63, "contact_atoms_over_3.6_angstrom_from_the_semiconductors": 39, "structure_from_the_learned_potential": {"lattice_angstrom": [[-1.619, 8.415, 0.0], [-6.478, -5.61, 0.0], [-1.743, -0.344, 39.957]], "species": ["Rh", "Rh", "Rh", "Rh", "Rh", "Rh", "Rh", "Rh", "Rh", "Zn", "Rh", "Rh", "Rh", "Rh", "Y", "O", "Y", "Y", "O", "Zn", "O", "O", "O", "O", "Y", "O", "O", "Zn", "Zn", "Zn", "Zn", "Zn", "O", "O", "O", "O", "O", "O", "O", "Zn", "Zn", "Zn", "Zn", "Zn", "Zn", "Zn", "O", "O", "O", "O", "O", "O", "O", "Zn", "Zn", "Zn", "Zn", "Zn", "Zn", "Zn", "O", "O", "O", "O", "O", "O", "O", "Zn", "Zn", "Zn", "Zn", "Zn", "Zn", "Zn", "O", "O", "O", "O", "O", "O", "O", "Zn", "Zn", "Zn", "Zn", "Zn", "Zn", "Zn", "O", "O", "O", "O", "O", "O", "O", "Zn", "Zn", "Zn", "Zn", "Zn", "Zn", "Zn", "O", "O", "O", "O", "O", "O", "O", "Zn", "Zn", "Zn", "Zn", "Zn", "Zn", "Zn", "Zn", "Zn", "Zn", "O", "O", "O", "O", "O", "O", "O", "Zn", "Zn", "Zn", "Zn", "Y", "O", "O", "O", "O", "O", "Y", "O", "Zn", "Zn", "Zn", "Zn", "Zn", "Zn", "Rh", "Rh", "Rh", "Rh", "Y", "Rh", "Rh", "Y", "Rh", "Rh", "Rh", "Rh", "Rh", "Rh", "Rh", "Rh", "Rh", "Rh", "Rh", "Rh", "Rh", "Rh", "Rh", "Y", "Y", "Y", "Rh", "Rh", "Rh", "Rh", "Rh", "Rh", "Rh", "Rh", "Rh", "Rh", "Rh", "Rh", "Rh", "Rh", "Rh", "Y", "Y", "Y"], "cartesian_positions_angstrom": [[-6.801, -2.706, -15.736], [-7.747, 2.384, -15.664], [-5.049, 1.98, -15.639], [-2.828, 3.34, -15.601], [-4.433, -1.463, -15.623], [-3.467, 6.482, -15.527], [-2.052, 0.778, -15.579], [-5.275, 4.492, -15.529], [-6.627, -0.034, -15.484], [-5.503, -2.833, -13.667], [-1.369, -0.5, -13.487], [-1.535, 2.143, -13.492], [-3.981, 3.389, -13.37], [-4.679, 5.866, -13.38], [-4.145, 0.296, -13.274], [-6.339, 0.476, -13.293], [-6.707, 2.655, -12.913], [-1.606, 5.099, -12.413], [-1.989, 7.323, -11.742], [-2.984, 2.178, -11.291], [-3.657, 0.375, -11.036], [-1.169, 2.912, -11.037], [-6.454, 3.362, -10.792], [-3.156, 4.984, -10.669], [-2.215, -1.285, -10.525], [-6.798, -0.089, -10.523], [-4.288, -2.35, -10.633], [-6.01, -3.475, -10.304], [-4.907, 4.349, -10.172], [-5.048, -0.651, -10.033], [-6.832, 1.707, -9.936], [-1.622, 4.255, -9.659], [-1.633, -0.957, -8.359], [-6.426, -3.707, -8.322], [-4.849, 4.638, -8.184], [-3.208, 1.911, -8.227], [-6.514, 1.861, -8.057], [-4.856, -0.877, -8.095], [-1.612, 4.646, -7.832], [-4.827, -2.795, -7.55], [-0.064, 0.057, -7.576], [-3.209, 0.093, -7.567], [-4.797, 2.769, -7.525], [-3.29, 5.631, -7.487], [-1.605, 2.666, -7.461], [-6.451, 0.013, -7.358], [-4.853, -2.804, -5.574], [-6.47, 0.008, -5.425], [-3.224, -0.0, -5.588], [-4.862, 2.804, -5.546], [-0.021, 0.017, -5.606], [-1.609, 2.77, -5.506], [-3.256, 5.631, -5.529], [-6.454, -3.742, -4.894], [-1.64, 4.656, -4.91], [-4.826, -0.943, -4.9], [-6.496, 1.904, -4.903], [-1.619, -0.918, -4.898], [-3.253, 1.857, -4.898], [-4.865, 4.669, -4.904], [-6.478, -3.74, -2.929], [-1.619, 4.675, -2.929], [-4.858, -0.935, -2.929], [-6.478, 1.87, -2.929], [-1.619, -0.935, -2.929], [-3.239, 1.87, -2.929], [-4.858, 4.675, -2.929], [-4.858, -2.805, -2.296], [-6.478, 0.0, -2.296], [-3.239, 0.0, -2.296], [-4.858, 2.805, -2.296], [0.0, 0.0, -2.296], [-1.619, 2.805, -2.296], [-3.239, 5.61, -2.296], [-4.858, -2.805, -0.316], [-6.478, 0.0, -0.316], [-3.239, 0.0, -0.316], [-4.858, 2.805, -0.316], [0.0, 0.0, -0.316], [-1.619, 2.805, -0.316], [-3.239, 5.61, -0.316], [-6.478, -3.74, 0.316], [-1.619, 4.675, 0.316], [-4.858, -0.935, 0.316], [-6.478, 1.87, 0.316], [-1.619, -0.935, 0.316], [-3.239, 1.87, 0.316], [-4.858, 4.675, 0.316], [-6.478, -3.74, 2.296], [-1.619, 4.675, 2.296], [-4.858, -0.935, 2.296], [-6.478, 1.87, 2.296], [-1.619, -0.935, 2.296], [-3.239, 1.87, 2.296], [-4.858, 4.675, 2.296], [-4.858, -2.805, 2.929], [-6.478, 0.0, 2.929], [-3.239, 0.0, 2.929], [-4.858, 2.805, 2.929], [0.0, 0.0, 2.929], [-1.619, 2.805, 2.929], [-3.239, 5.61, 2.929], [-4.861, -2.835, 4.908], [-6.499, 0.044, 4.906], [-3.241, -0.005, 5.029], [-4.88, 2.801, 4.957], [0.03, 0.039, 4.903], [-1.627, 2.803, 4.943], [-3.219, 5.579, 4.903], [-6.483, -3.734, 5.573], [-1.595, 4.675, 5.549], [-4.961, -0.984, 5.435], [-6.51, 1.88, 5.598], [-1.517, -0.978, 5.415], [-3.252, 1.928, 5.519], [-4.848, 4.689, 5.522], [-5.007, 2.883, 8.075], [-3.236, -0.135, 7.361], [-6.407, 0.039, 8.262], [-3.321, 1.771, 7.681], [-1.498, 4.704, 7.514], [-4.751, 4.714, 7.506], [-1.546, -0.94, 7.43], [-6.484, -3.667, 7.549], [-6.624, 1.906, 7.597], [-4.907, -0.992, 7.455], [-3.11, 5.634, 8.134], [-1.612, 2.867, 8.187], [-4.808, -2.824, 8.177], [-6.595, -5.503, 8.3], [-3.503, 1.212, 10.173], [-2.447, 3.146, 9.944], [-2.71, 5.926, 10.021], [-4.45, -3.037, 10.07], [-5.082, 2.716, 10.04], [-0.879, 0.737, 10.074], [-4.128, 4.521, 11.032], [-5.702, 0.026, 10.158], [-1.115, 5.264, 11.129], [-1.311, -0.869, 11.188], [-5.639, -4.259, 11.138], [-4.722, -1.424, 11.202], [-1.33, 2.598, 11.413], [-6.173, 1.771, 11.406], [-1.279, 3.99, 13.348], [-1.641, 6.705, 13.209], [-2.976, -1.056, 13.077], [-5.173, -2.766, 13.276], [-5.474, 0.183, 13.89], [-3.522, 2.26, 13.102], [-6.103, 3.253, 13.356], [-0.972, 0.975, 13.865], [-3.857, 4.796, 14.012], [-1.287, 5.345, 15.596], [-6.332, -2.413, 15.577], [-7.236, 2.26, 15.563], [-3.312, 0.55, 15.565], [-3.925, -2.077, 15.436], [-3.169, 7.033, 15.432], [-2.377, 2.994, 15.52], [-4.833, 2.736, 15.494], [-1.183, 3.829, 17.788], [-2.937, -0.886, 17.725], [-6.123, 3.025, 17.785], [-3.497, 2.01, 17.756], [-4.988, -2.756, 17.784], [-1.759, 6.784, 17.776], [-3.852, 4.815, 17.392], [-5.576, 0.127, 17.487], [-0.806, 1.061, 17.484], [-5.027, 1.868, 19.895], [-6.585, -2.837, 19.945], [-3.355, 6.518, 19.904], [-2.755, 3.423, 19.908], [-4.376, -1.3, 19.918], [-7.645, 2.538, 19.96], [-7.379, -0.192, 19.897], [-2.565, 0.693, 19.9], [-5.645, 4.464, 19.948], [-1.229, 3.94, 22.157], [-2.959, -0.827, 22.115], [-6.082, 3.009, 22.141], [-3.518, 1.997, 22.065], [-4.947, -2.742, 22.137], [-1.762, 6.697, 22.165], [-3.858, 4.825, 22.275], [-5.6, 0.114, 22.153], [-0.768, 1.085, 22.187]]}, "structure_relaxed_in_r2scan": {"lattice_angstrom": [[-1.619, 8.415, 0.0], [-6.478, -5.61, 0.0], [-1.899, -0.103, 40.058]], "species": ["Rh", "Rh", "Rh", "Rh", "Rh", "Rh", "Rh", "Rh", "Rh", "Zn", "Rh", "Rh", "Rh", "Rh", "Y", "O", "Y", "Y", "O", "Zn", "O", "O", "O", "O", "Y", "O", "O", "Zn", "Zn", "Zn", "Zn", "Zn", "O", "O", "O", "O", "O", "O", "O", "Zn", "Zn", "Zn", "Zn", "Zn", "Zn", "Zn", "O", "O", "O", "O", "O", "O", "O", "Zn", "Zn", "Zn", "Zn", "Zn", "Zn", "Zn", "O", "O", "O", "O", "O", "O", "O", "Zn", "Zn", "Zn", "Zn", "Zn", "Zn", "Zn", "O", "O", "O", "O", "O", "O", "O", "Zn", "Zn", "Zn", "Zn", "Zn", "Zn", "Zn", "O", "O", "O", "O", "O", "O", "O", "Zn", "Zn", "Zn", "Zn", "Zn", "Zn", "Zn", "O", "O", "O", "O", "O", "O", "O", "Zn", "Zn", "Zn", "Zn", "Zn", "Zn", "Zn", "Zn", "Zn", "Zn", "O", "O", "O", "O", "O", "O", "O", "Zn", "Zn", "Zn", "Zn", "Y", "O", "O", "O", "O", "O", "Y", "O", "Zn", "Zn", "Zn", "Zn", "Zn", "Zn", "Rh", "Rh", "Rh", "Rh", "Y", "Rh", "Rh", "Y", "Rh", "Rh", "Rh", "Rh", "Rh", "Rh", "Rh", "Rh", "Rh", "Rh", "Rh", "Rh", "Rh", "Rh", "Rh", "Y", "Y", "Y", "Rh", "Rh", "Rh", "Rh", "Rh", "Rh", "Rh", "Rh", "Rh", "Rh", "Rh", "Rh", "Rh", "Rh", "Rh", "Y", "Y", "Y"], "cartesian_positions_angstrom": [[-6.366, -3.307, -15.876], [-7.475, 2.502, -15.794], [-4.85, 1.527, -15.725], [-2.301, 3.499, -15.721], [-4.265, -1.323, -15.716], [-3.006, 5.997, -15.745], [-2.288, 0.764, -15.732], [-5.485, 4.216, -15.677], [-6.852, -0.302, -15.739], [-5.398, -2.675, -13.705], [-1.362, -0.68, -13.849], [-1.345, 2.071, -13.69], [-3.849, 3.195, -13.76], [-4.526, 5.631, -13.708], [-4.157, 0.195, -13.27], [-6.26, 0.525, -13.071], [-6.738, 2.642, -12.972], [-1.546, 5.068, -12.386], [-2.075, 7.312, -11.942], [-2.898, 2.2, -11.59], [-3.579, 0.391, -11.085], [-1.184, 2.938, -10.991], [-6.478, 3.379, -10.827], [-3.169, 4.99, -10.688], [-2.171, -1.282, -10.588], [-6.822, -0.069, -10.418], [-4.308, -2.31, -10.577], [-6.011, -3.427, -10.321], [-4.933, 4.394, -10.198], [-5.015, -0.584, -10.041], [-6.753, 1.739, -9.946], [-1.675, 4.251, -9.63], [-1.631, -0.957, -8.39], [-6.429, -3.699, -8.313], [-4.857, 4.637, -8.183], [-3.211, 1.904, -8.114], [-6.51, 1.882, -8.045], [-4.862, -0.853, -8.08], [-1.631, 4.636, -7.797], [-4.827, -2.774, -7.577], [-0.065, 0.064, -7.592], [-3.2, 0.07, -7.562], [-4.803, 2.786, -7.505], [-3.303, 5.641, -7.501], [-1.59, 2.664, -7.434], [-6.468, 0.023, -7.379], [-4.857, -2.8, -5.581], [-6.476, 0.014, -5.428], [-3.225, -0.007, -5.565], [-4.867, 2.813, -5.514], [-0.025, 0.018, -5.607], [-1.605, 2.773, -5.469], [-3.261, 5.638, -5.53], [-6.446, -3.742, -4.9], [-1.644, 4.665, -4.922], [-4.836, -0.939, -4.912], [-6.502, 1.906, -4.911], [-1.617, -0.914, -4.901], [-3.255, 1.856, -4.91], [-4.869, 4.683, -4.911], [-6.478, -3.74, -2.929], [-1.619, 4.675, -2.929], [-4.858, -0.935, -2.929], [-6.478, 1.87, -2.929], [-1.619, -0.935, -2.929], [-3.239, 1.87, -2.929], [-4.858, 4.675, -2.929], [-4.858, -2.805, -2.296], [-6.478, 0.0, -2.296], [-3.239, 0.0, -2.296], [-4.858, 2.805, -2.296], [0.0, 0.0, -2.296], [-1.619, 2.805, -2.296], [-3.239, 5.61, -2.296], [-4.858, -2.805, -0.316], [-6.478, 0.0, -0.316], [-3.239, 0.0, -0.316], [-4.858, 2.805, -0.316], [0.0, 0.0, -0.316], [-1.619, 2.805, -0.316], [-3.239, 5.61, -0.316], [-6.478, -3.74, 0.316], [-1.619, 4.675, 0.316], [-4.858, -0.935, 0.316], [-6.478, 1.87, 0.316], [-1.619, -0.935, 0.316], [-3.239, 1.87, 0.316], [-4.858, 4.675, 0.316], [-6.478, -3.74, 2.296], [-1.619, 4.675, 2.296], [-4.858, -0.935, 2.296], [-6.478, 1.87, 2.296], [-1.619, -0.935, 2.296], [-3.239, 1.87, 2.296], [-4.858, 4.675, 2.296], [-4.858, -2.805, 2.929], [-6.478, 0.0, 2.929], [-3.239, 0.0, 2.929], [-4.858, 2.805, 2.929], [0.0, 0.0, 2.929], [-1.619, 2.805, 2.929], [-3.239, 5.61, 2.929], [-4.852, -2.84, 4.902], [-6.484, 0.033, 4.9], [-3.232, -0.011, 4.966], [-4.888, 2.799, 4.925], [0.027, 0.027, 4.897], [-1.618, 2.802, 4.919], [-3.208, 5.575, 4.9], [-6.48, -3.739, 5.583], [-1.581, 4.667, 5.57], [-4.923, -0.979, 5.453], [-6.504, 1.874, 5.612], [-1.538, -0.973, 5.445], [-3.254, 1.918, 5.507], [-4.838, 4.676, 5.545], [-4.978, 2.846, 8.141], [-3.222, -0.092, 7.509], [-6.385, 0.013, 8.282], [-3.33, 1.818, 7.544], [-1.48, 4.678, 7.527], [-4.744, 4.685, 7.516], [-1.551, -0.946, 7.44], [-6.492, -3.678, 7.549], [-6.608, 1.885, 7.596], [-4.874, -1.002, 7.449], [-3.094, 5.62, 8.145], [-1.649, 2.822, 8.2], [-4.808, -2.839, 8.182], [-6.565, -5.521, 8.321], [-3.626, 1.197, 10.474], [-2.526, 3.041, 9.925], [-2.709, 5.877, 10.037], [-4.442, -3.042, 10.069], [-5.172, 2.694, 10.094], [-0.768, 0.672, 10.092], [-4.157, 4.512, 11.022], [-5.689, -0.033, 10.164], [-1.064, 5.332, 11.17], [-1.312, -0.893, 11.186], [-5.712, -4.142, 11.183], [-4.728, -1.462, 11.231], [-1.379, 2.727, 11.431], [-6.36, 1.903, 11.489], [-1.351, 4.047, 13.389], [-1.708, 6.701, 13.244], [-2.974, -1.032, 13.075], [-5.17, -2.737, 13.314], [-5.509, 0.22, 13.945], [-3.527, 2.301, 13.133], [-6.1, 3.313, 13.432], [-0.968, 1.035, 13.913], [-3.859, 4.854, 14.052], [-1.339, 5.383, 15.634], [-6.358, -2.305, 15.587], [-7.256, 2.266, 15.588], [-3.358, 0.583, 15.581], [-3.925, -2.053, 15.488], [-3.205, 7.09, 15.442], [-2.392, 3.016, 15.56], [-4.847, 2.789, 15.556], [-1.241, 3.884, 17.768], [-2.941, -0.835, 17.718], [-6.148, 3.059, 17.763], [-3.504, 2.038, 17.748], [-5.04, -2.689, 17.76], [-1.847, 6.81, 17.766], [-3.9, 4.849, 17.71], [-5.612, 0.185, 17.813], [-0.81, 1.117, 17.746], [-4.861, 2.392, 19.979], [-6.465, -2.296, 19.975], [-3.245, 7.071, 19.955], [-2.47, 3.083, 19.931], [-4.108, -1.586, 20.009], [-7.325, 2.159, 19.963], [-7.901, -0.257, 19.94], [-3.079, 0.657, 19.929], [-6.269, 4.411, 19.957], [-1.29, 3.921, 22.272], [-3.01, -0.754, 22.361], [-6.103, 3.028, 22.398], [-3.476, 2.048, 22.213], [-5.046, -2.679, 22.342], [-1.844, 6.735, 22.26], [-3.965, 4.871, 21.675], [-5.663, 0.176, 21.761], [-0.753, 1.086, 21.662]]}}], "notes_on_the_results": {"notes": ["at electron barriers under 0.37 eV the Fermi level is inside r²SCAN's own conduction band, whose electrons may hold the barrier up", "in its cell the two crystals have mixed, so the interface isn't abrupt: the barrier there is that of the mixed layer found, and not of the contact's own crystal and face, and the interface energy includes the heat of that reaction, as far as this thin cell and short search let it go", "the search could add or remove atoms at the chemical potentials given, as if from a reservoir, and the interface energy includes what that gained; had the two crystals been their only source, with pure elements left over, the same cells would give 0.59 J/m², or less if those elements reacted in turn"]}, "run_times": ["structure search with the learned potential PET-MAD (188 atoms): 819 s on 16 vCPUs (Intel Xeon).", "r²SCAN relaxation in our DFT code (188 atoms): 615 s on 16 vCPUs (AMD EPYC).", "r²SCAN single point in our DFT code (188 atoms): 1,991 s on 16 vCPUs (AMD EPYC)."]}